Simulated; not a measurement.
{"formula": "LiBaH3", "space_group": "Pm-3m", "property": "elastic stiffness", "method": {"name": "r²SCAN, from the stresses under strains of about 1% with the atoms relaxed, at 0 K", "program": "dft", "known_error": "In our tests of r²SCAN on semiconductors and insulators without moments, the bulk modulus was typically 6% from the measured one (167 crystals), and the shear modulus 4%, mostly too high (57)."}, "notes": ["The constants are the independent ones, in Voigt's notation.", "The first three moduli are a polycrystal's, as Hill's means of Reuss's and Voigt's bounds, and they give the sound speeds and the Debye temperature. The hydrostatic bulk modulus is a single crystal's, in the limit of zero pressure. The minimum conductivity is Cahill's estimate of what vibrations alone would carry in the same solid fully disordered, at high temperature, and isn't the crystal's.", "An elastically stable crystal can still have unstable vibrations.", "The remaining notes are on the crystal's structure and ground state.", "The gap in r²SCAN is typically 20 to 30% too narrow, by our tests."], "caution": "The crystal's structure or ground state is in some doubt; see the notes after the results.", "values": {"bulk_modulus_GPa": 39.1, "shear_modulus_GPa": 41.1, "young_modulus_GPa": 91.3, "poisson_ratio": 0.11, "elastically_stable": true, "elastic_constants_GPa": {"C11": 89.2, "C12": 14.1, "C44": 43.6}, "density_g_per_cm3": 3.82, "hydrostatic_bulk_modulus_GPa": 39.1, "bulk_modulus_bounds_GPa": [39.1, 39.1], "shear_modulus_bounds_GPa": [41.0, 41.2], "universal_anisotropy_index": 0.02, "bulk_over_shear_modulus": 0.95, "young_moduli_along_x_y_z_GPa": [85.4, 85.4, 85.4], "linear_compressibilities_along_x_y_z_per_TPa": [8.52, 8.52, 8.52], "longitudinal_sound_speed_km_per_s": 4.96, "transverse_sound_speed_km_per_s": 3.28, "mean_sound_speed_km_per_s": 3.59, "debye_temperature_K": 457, "minimum_lattice_thermal_conductivity_W_per_m_K": 1.2}, "measured": ["Measured: density 3.756 g/cm³ (perovskite, X-ray powder diffraction)."], "structure": {"cell": {"a": 3.999}, "sites": [["Li", "1a", 0, 0, 0], ["Ba", "1b", 0.5, 0.5, 0.5], ["H", "3d", 0.5, 0, 0]], "relaxed_in": "r²SCAN", "starting_structure": "a calculated one from the Materials Project"}, "ground_state": {"method": "r²SCAN", "program": "dft", "energy_above_hull_meV_per_atom": 0, "magnetic_order": "none"}, "notes_on_the_results": {"notes": ["The remaining notes are on the crystal's structure and ground state.", "Learned potentials relaxed some other structures of this formula and put them higher, and DFT didn't calculate them, so one may still be lower."]}, "run_times": {"this_property": ["r²SCAN relaxation in a fixed cell for the elastic constants, 2 runs (5 atoms, 250 k-points, 1 step): 5 to 6 s each on 4 vCPUs (AMD EPYC)."]}}